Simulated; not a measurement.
{"property": "formation energy and charge levels of a defect in a 2D semiconductor or insulator", "host": "monolayer WSe₂ (2H) under 4% biaxial tension", "formula": "WSe2", "defect": "Zr on a site of W", "symbol": "Zr_W", "series": ["Atoms on a site of W, in monolayer WSe₂ under 4% biaxial tension, with what is put in changing", "Zr_W in monolayer WSe₂, with the biaxial strain changing"], "method": "Plane-wave PAW DFT in our DFT code, on a free-standing monolayer that repeats only in its plane, with no symmetry and no vibrations. r²SCAN+rVV10 made 59 rough relaxations in a cell of 48 sites at one k-point, from different sites, remade bonds, random moves and net spins, and from the lowest neutral shapes among 120 relaxations in a learned potential. The search had no starts from the learned potential PET-MAD. In 3,051 other cases its starts gave a neutral form over 0.1 eV (4% of a typical gap) below the other first starts' in 1.0%, and such a form of another defect in 2.4%. That test covered only neutral states. r²SCAN+rVV10 relaxed the lowest few at each charge in the main cell of 108 sites at Γ, and HSE06, which has no dispersion here, relaxed the lowest few of those, and each charge's shape at the next. r²SCAN+rVV10 also tried HSE06's lowest. rev-vdW-DF2 relaxed only r²SCAN+rVV10's lowest, or failing that HSE06's. Each of these three functionals has its own lattice, which is strained and held. Forces were brought under 0.025 eV/Å. The charges from −2 to +2 were tried. The screened hybrid is a single point on HSE06's structure. It is r²SCAN with a share of exact exchange that follows the sheet's calculated screening, from 6% at short range to 100% at long range. Spin–orbit coupling is only in the values that name it, which are single points with any moment along the normal. Each listed charge's lowest state in the main cell was tested by our DFT code's search for lower electronic states. A charged cell is corrected to a lone defect by our own form of the dielectric-slab correction (after Komsa and others, Phys. Rev. X 4, 031044), with r²SCAN+rVV10's static polarisabilities and the far atoms' potentials.", "lab_check_and_known_error": "This kind missed its lab check for levels, sites and ionisation energies, and passed it for the type of doping. The levels were measured by tunnelling in Mo and W dichalcogenides on substrates, while these sheets are free, and are themselves uncertain by 0.1 to 0.35 eV. With spin–orbit shifts added, HSE06's one-electron levels missed 21 measured depths by 0.30 eV on average (14% of the gap, against a mark of 10%), mostly by being shallower, and ordered 87% of clearly different pairs rightly. Its charge transition levels missed 12 by 0.29 eV (15%), the screened hybrid's by 0.27 (14%), and both ordered only 55% rightly. HSE06 had the measured type of doping in 24 of 26 cases, and the site, shape or spin in 10 of 14, some of them measured on thicker crystals, and two hosts' ionisation energies missed by 3% on average. Before doubtful measurements were set aside those were 25 of 29, 10 of 15 and, for three hosts, 6%. No formation energy was checked against a measurement. In r²SCAN+rVV10, and mostly in Mo and W dichalcogenides, a cell about twice as large moved formation energies and levels by 0.02 eV on average (under 1% of the mean energy or gap), though a shallow carrier's can move by 0.2. In that functional VASP repeated 49 formation energies to 0.02 eV on average (0.7% of their mean size), and 99 levels to under 0.01 eV (0.3% of the gap). In 59 cases from across this kind, a search with three times the starts found an HSE06 state that was over 0.1 eV lower (4% of a typical gap) at 10 of 195 charges, by up to 0.85 eV, though at none in a Mo or W dichalcogenide.", "definitions": "A defect counts as named while its guests stay near their sites and no other atom leaves its own by most of a bond. Other defects of the same atoms, such as swaps, weren't searched in full. Charge transition levels are thermodynamic, between the lowest shapes and spins found at each charge, and include the weakly screened energy of charging a sheet in vacuum. Of the band gaps, only the screened hybrid's and G₀W₀'s have that energy too, so a level just beyond another method's edge (a negative depth) can be inside a free sheet's gap. The screened hybrid's depths can be a few tenths of an eV too large, as its gap is mostly wider than G₀W₀'s and lacks spin–orbit coupling. A substrate or a dielectric would narrow the gap, and make donors and acceptors shallower. A carrier spreads over the cell if its mean weight on the outer half of the atoms is over 60% of that on all. A charge that is only such a carrier isn't counted, and a method that doesn't hold a charge has no value for its levels. A defect that is positive at mid-gap acts as a donor, and one that is negative as an acceptor, while a neutral one may still be a deep trap. There two charges are given where a level lies within 0.1 eV, and a neutral defect's spread carrier counts as given up. The screening length is 2π times the in-plane polarisability. One-electron levels are Kohn–Sham eigenvalues above that method's valence band, aligned by the far atoms with no charge correction. They're among the ten bands on either side of the last filled one, less those that spread over the cell. Without spin or spin–orbit coupling each holds two electrons. HSE06's solid reservoirs have r²SCAN+rVV10's cells, which are scaled to its own minimum unless they hold layers, chains or molecules. In a limit that is rich in one of the host's elements, the monolayer sets the other's, and no further compound is considered. A method in which the monolayer is unstable against its elements has no such limits. Heights count from the bent sheet, and nearest atoms are in Å from the defect's middle, with z along the normal. Moments are Hirshfeld's. A small v is a vacancy.", "notes": ["Zr_W(+1) has another spin within 0.05 eV in HSE06, so its spin is undecided.", "Zr_W(+1) has opposed moments in HSE06, which favours them, so it may be a broken-symmetry stand-in for the true spin state. Its largest moment is 0.4 μB there, and 0.2 in r²SCAN+rVV10.", "Zr_W(0) has opposed moments in HSE06, which favours them, so it may be a broken-symmetry stand-in for the true spin state. Its largest moment is 0.4 μB there, and 0.1 in r²SCAN+rVV10.", "In HSE06 the level to the charge +2 lies well inside the valence band, and isn't listed.", "In the screened hybrid the charge +1 is stable over less than 0.15 eV, which is within the method's error.", "In the screened hybrid the charge -2 is stable over less than 0.15 eV, which is within the method's error."], "host_values": {"lattice_constants_Å": {"HSE06": [3.419], "r²SCAN+rVV10": [3.431], "rev-vdW-DF2": [3.437]}, "bonds_in_HSE06_Å": {"W–Se": [2.55]}, "band_gap_eV": {"HSE06": 1.49, "screened hybrid": 1.95, "r²SCAN+rVV10": 1.12, "rev-vdW-DF2": 1.09, "r²SCAN+rVV10 with spin–orbit coupling": 0.96}, "valence_band_from_the_vacuum_eV": {"HSE06": -5.59, "screened hybrid": -5.85, "r²SCAN+rVV10": -5.4, "rev-vdW-DF2": -5.42, "r²SCAN+rVV10 with spin–orbit coupling": -5.26}, "static_screening_length_in_r²SCAN+rVV10_Å": 47.7, "formation_energy_eV_per_formula_unit": {"HSE06": -1.8, "r²SCAN+rVV10": -1.48, "rev-vdW-DF2": -1.35}}, "formation_energy_when_neutral_eV": {"from hcp Zr and bcc W": {"HSE06": -1.96, "r²SCAN+rVV10": -2.19, "rev-vdW-DF2": -1.84}, "on the two limits": "They are lower bounds, since a guest's own compounds with the host's elements may form first, which can raise them by several eV.", "W-rich, with Zr from hcp Zr": {"HSE06": -1.96, "r²SCAN+rVV10": -2.19, "rev-vdW-DF2": -1.84}, "Se-rich, with Zr from hcp Zr": {"HSE06": -3.76, "r²SCAN+rVV10": -3.67, "rev-vdW-DF2": -3.19}}, "charge_with_the_Fermi_level_at_mid_gap": {"HSE06": "0 or -1", "screened hybrid": "0 or -1", "r²SCAN+rVV10": "0 or -1", "rev-vdW-DF2": "0 or -1"}, "charges_stable_within_the_gap": {"HSE06": [0, -1], "screened hybrid": [1, 0, -1, -2]}, "charge_transition_levels": [{"transition": "(+1/0)", "from_the_vacuum_eV": {"HSE06": -5.71, "screened hybrid": -5.72, "r²SCAN+rVV10": -5.71}, "above_the_valence_band_eV": {"HSE06": -0.12, "screened hybrid": 0.12, "r²SCAN+rVV10": -0.3}, "below_the_conduction_band_eV": {"HSE06": 1.61, "screened hybrid": 1.83, "r²SCAN+rVV10": 1.42}}, {"transition": "(0/-1)", "from_the_vacuum_eV": {"HSE06": -4.88, "screened hybrid": -4.89, "r²SCAN+rVV10": -4.86, "rev-vdW-DF2": -4.87, "r²SCAN+rVV10 with spin–orbit coupling": -4.81}, "above_the_valence_band_eV": {"HSE06": 0.71, "screened hybrid": 0.95, "r²SCAN+rVV10": 0.55, "rev-vdW-DF2": 0.55, "r²SCAN+rVV10 with spin–orbit coupling": 0.45}, "below_the_conduction_band_eV": {"HSE06": 0.77, "screened hybrid": 1.0, "r²SCAN+rVV10": 0.57, "rev-vdW-DF2": 0.54, "r²SCAN+rVV10 with spin–orbit coupling": 0.51}}, {"transition": "(-1/-2)", "from_the_vacuum_eV": {"HSE06": -3.98, "screened hybrid": -3.97, "r²SCAN+rVV10": -3.94, "rev-vdW-DF2": -3.98, "r²SCAN+rVV10 with spin–orbit coupling": -3.92}, "above_the_valence_band_eV": {"HSE06": 1.61, "screened hybrid": 1.87, "r²SCAN+rVV10": 1.46, "rev-vdW-DF2": 1.44, "r²SCAN+rVV10 with spin–orbit coupling": 1.34}, "below_the_conduction_band_eV": {"HSE06": -0.13, "screened hybrid": 0.08, "r²SCAN+rVV10": -0.35, "rev-vdW-DF2": -0.35, "r²SCAN+rVV10 with spin–orbit coupling": -0.38}}], "agreement_of_the_methods": "HSE06, r²SCAN+rVV10 and rev-vdW-DF2 agree on the sign of the formation energy from the elements, and span 0.35 eV, or 16% of the largest. HSE06, screened hybrid, r²SCAN+rVV10 and rev-vdW-DF2 agree on its charge at mid-gap, though a level lies close to there. From the vacuum, the 3 functionals' (+1/0) levels span 0.01 eV, or 1% of HSE06's gap. From the vacuum, the 4 functionals' (0/-1) levels span 0.03 eV, or 2% of HSE06's gap. From the vacuum, the 4 functionals' (-1/-2) levels span 0.04 eV, or 3% of HSE06's gap.", "states": [{"charge": 1, "method": "HSE06", "net_spin_μB": 1, "structure": "One Zr lies on a site of W, with 6 Se at 2.69 Å and 6 W at 3.53 Å.", "largest_moments_μB": ["W 0.36", "W 0.36", "W -0.33", "W -0.33", "W 0.30", "W 0.30", "Zr 0.11"], "Bader_charges_e": ["Zr +1.88"], "one_electron_levels_in_the_gap_eV": {"HSE06": ["0.51: up, empty, 56% on W, 32% on Se, 12% on Zr", "0.38: down, empty, 64% on W, 27% on Se, 9% on Zr", "0.65: down, empty, 54% on W, 33% on Se, 14% on Zr"]}, "charge_correction_eV": 0.66, "nearest_atoms": ["Zr 0.00 0.00 0.00", "Se 0.00 2.14 1.63", "Se 0.00 2.14 -1.63", "Se 1.85 -1.07 1.63", "Se 1.85 -1.07 -1.63", "Se -1.85 -1.06 -1.63", "Se -1.85 -1.06 1.63", "W -1.73 3.07 0.00", "W -3.53 -0.03 0.00", "W 1.72 3.08 0.00", "W -1.81 -3.03 0.00", "W 1.80 -3.04 0.00", "W 3.53 -0.04 0.00"], "next_states_found": [{"higher_by_eV": {"HSE06": 0.04}, "net_spin_μB": 3, "structure": "One Zr lies on a site of W, with 6 Se at 2.69 Å and 6 W at 3.53 Å."}]}, {"charge": 0, "method": "HSE06", "net_spin_μB": 0, "structure": "One Zr lies on a site of W, with 6 Se at 2.68 (×4) and 2.70 (×2) Å and 6 W at 3.46 (×2), 3.52 (×2) and 3.55 (×2) Å.", "largest_moments_μB": ["W -0.36", "W 0.36", "W -0.25", "W 0.25", "W 0.10", "W -0.10"], "Bader_charges_e": ["Zr +1.86"], "one_electron_levels_in_the_gap_eV": {"HSE06": ["0.63: up, empty, 55% on W, 33% on Se, 13% on Zr", "0.63: down, empty, 55% on W, 33% on Se, 13% on Zr"], "r²SCAN+rVV10 with spin–orbit coupling": ["0.18 (×2): empty"]}, "nearest_atoms": ["Zr 0.00 0.00 0.00", "Se 1.87 -1.08 1.62", "Se 1.87 -1.08 -1.62", "Se -1.82 -1.08 1.63", "Se -1.82 -1.08 -1.64", "Se 0.03 2.12 1.63", "Se 0.03 2.12 -1.64", "W -3.46 -0.02 0.00", "W -1.71 3.01 0.00", "W 1.74 3.06 0.00", "W -1.78 -3.04 0.00", "W 1.82 -3.04 0.00", "W 3.55 -0.06 0.00"], "next_states_found": [{"higher_by_eV": {"HSE06": 0.05}, "net_spin_μB": 2, "structure": "One Zr lies on a site of W, with 6 Se at 2.68 (×4) and 2.70 (×2) Å and 6 W at 3.45 (×2), 3.52 (×2) and 3.56 (×2) Å."}]}, {"charge": -1, "method": "HSE06", "net_spin_μB": 1, "structure": "One Zr lies on a site of W, with 6 Se at 2.68 Å and 6 W at 3.49 Å.", "largest_moments_μB": ["W 0.14", "W 0.14", "Zr 0.13", "W 0.12", "W 0.12", "W 0.10", "W 0.10"], "Bader_charges_e": ["Zr +1.83"], "one_electron_levels_in_the_gap_eV": {"HSE06": ["0.22: up, filled, 53% on W, 35% on Se, 11% on Zr", "0.18 (×2): down, filled, 66% on W, 27% on Se, 7% on Zr", "0.77: down, empty, 53% on W, 35% on Se, 12% on Zr"], "r²SCAN+rVV10 with spin–orbit coupling": ["0.11: filled", "0.17: filled", "0.36: empty"]}, "charge_correction_eV": 0.69, "nearest_atoms": ["Zr 0.00 0.00 0.00", "Se 1.83 -1.06 1.64", "Se 1.83 -1.06 -1.64", "Se -1.84 -1.06 -1.64", "Se -0.01 2.12 -1.64", "Se -1.84 -1.06 1.64", "Se -0.01 2.12 1.64", "W 3.49 -0.02 0.00", "W 1.76 -3.01 0.00", "W 1.72 3.04 0.00", "W -1.77 -3.01 0.00", "W -3.50 -0.03 0.00", "W -1.73 3.04 0.00"]}, {"charge": -2, "method": "HSE06", "net_spin_μB": 0, "structure": "One Zr lies on a site of W, with 6 Se at 2.67 Å and 6 W at 3.48 Å.", "Bader_charges_e": ["Zr +1.82"], "one_electron_levels_in_the_gap_eV": {"HSE06": ["0.21 (×2): filled, 66% on W, 28% on Se, 6% on Zr", "0.49: filled, 53% on W, 35% on Se, 12% on Zr"], "r²SCAN+rVV10 with spin–orbit coupling": ["0.23 (×2): filled", "0.36 (×2): filled"]}, "charge_correction_eV": 2.8, "nearest_atoms": ["Zr 0.00 0.00 0.00", "Se 0.00 2.10 -1.65", "Se -1.82 -1.05 -1.65", "Se 1.82 -1.05 -1.65", "Se 0.00 2.10 1.66", "Se -1.82 -1.05 1.66", "Se 1.82 -1.05 1.66", "W 1.73 3.02 0.01", "W 1.75 -3.01 0.00", "W -3.48 -0.01 0.00", "W -1.75 -3.01 0.00", "W -1.73 3.02 0.00", "W 3.48 -0.01 0.01"]}], "run_times": ["r²SCAN+rVV10 single point in our DFT code (48 atoms): 34 s on 4 vCPUs (Intel Xeon).", "r²SCAN+rVV10 rough relaxations of the search, up to eight in turn, in our DFT code, 15 runs (48 atoms): 101 to 1,571 s each on 4 vCPUs (AMD EPYC 9755).", "relaxations with a learned potential, and not DFT (48 atoms): 4 s on one shared H100.", "r²SCAN+rVV10 single point in our DFT code, 6 runs (108 atoms): 75 to 345 s each on 16 vCPUs (AMD EPYC 9755, Intel Xeon, Intel Xeon 6975P-C).", "r²SCAN+rVV10 relaxation in our DFT code, 7 runs (108 atoms): 87 to 536 s each on 16 vCPUs (AMD EPYC 9755, Intel Xeon 6975P-C).", "HSE06 single point in our DFT code (108 atoms): 291 s on 16 vCPUs (AMD EPYC 9755).", "HSE06 relaxation in our DFT code, 9 runs (108 atoms): 13 to 22 s each on one H100.", "HSE06 search for a lower electronic state in our DFT code, 5 runs (108 atoms): 49 to 285 s each on one H100.", "screened hybrid single point in our DFT code (108 atoms): 25 s on one H100.", "screened hybrid single point with a search for a lower electronic state in our DFT code, 5 runs (108 atoms): 54 to 158 s each on one H100.", "rev-vdW-DF2 single point in our DFT code (108 atoms): 64 s on 16 vCPUs (Intel Xeon).", "rev-vdW-DF2 relaxation with a search for a lower electronic state in our DFT code, 5 runs (108 atoms): 114 to 403 s each on 16 vCPUs (AMD EPYC 9755).", "r²SCAN+rVV10 search for a lower electronic state in our DFT code, 4 runs (108 atoms): 478 to 1,186 s each on 16 vCPUs (AMD EPYC 9755, Intel Xeon 6975P-C).", "r²SCAN+rVV10 spin–orbit single point in our DFT code (108 atoms): 15 s on one H100.", "r²SCAN+rVV10 spin–orbit single point with a search for a lower electronic state in our DFT code, 4 runs (108 atoms): 28 to 144 s each on one H100."]}